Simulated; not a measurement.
{"formula": "Ar", "space_group": "Fm-3m", "property": "refractive index and optical absorption", "method": {"name": "r²SCAN+rVV10 by independent particles, moved to HSE06's gap, without excitons, local fields, phonons or spin–orbit coupling", "program": "dft", "known_error": "In our tests on three crystals of molecules or rare-gas atoms the refractive index was 6 to 9% too high, partly because their relaxed cells are denser than the measured ones."}, "notes": ["The onsets rest on HSE06's gap, which is too narrow in such crystals, and leave out excitons, which lower a real edge and so take back much of that error, or reverse it. In our two tests, that gap lay 0.3 and 0.4 eV above the measured edge of absorption.", "The remaining notes are on the crystal's structure and ground state.", "In a crystal of molecules, the gap in r²SCAN+rVV10 was typically 35 to 45% narrower than by G₀W₀ in our tests."], "caution": "Some of these results are doubtful; see the notes after them.", "values": {"refractive_index_at_long_wavelengths": 1.36, "electronic_permittivity": 1.86, "refractive_index_at_589_nm": 1.37, "abbe_number": 100, "onset_of_direct_absorption_at_1_per_μm_eV": 10.41, "onset_above_band_gap_eV": 0.0, "onset_of_direct_absorption_at_10_per_μm_eV": 10.91, "direct_absorption_at_589_nm_per_μm": 0, "efficiency_of_an_ideal_solar_cell_0.5_μm_thick_by_direct_absorption_percent": 0.0}, "measured": ["The measured electronic permittivity is 1.66 (quoted by Riemelmoser et al., Nature Communications, 2026).", "The measured refractive index is 1.29 ± 0.02, for light of 406 nm, at 30 K, by two-beam laser interferometry, on a film (Sokolov et al., Materials, 2022).", "An index that is measured with visible or near-infrared light lies above its long-wavelength limit, and the more so the nearer the light is to the gap.", "Measured: refractive index 1.29 (solid, at 488 nm, 60 K)."], "structure": {"cell": {"a": 5.184}, "sites": [["Ar", "4a", 0, 0, 0]], "relaxed_in": "r²SCAN+rVV10", "starting_structure": "a measured one from the Crystallography Open Database"}, "ground_state": {"method": "r²SCAN+rVV10", "program": "dft", "energy_above_hull_meV_per_atom": 0, "magnetic_order": "none"}, "notes_on_the_results": {"notes": ["Every transition is moved up by 0.88 eV, which makes the least direct gap 10.41 eV, as in HSE06. That is also its band gap.", "The transition across r²SCAN+rVV10's least direct gap, at Γ, is allowed: its Kane energy 2|p|²/m is 8.79 eV, as a mean over polarisations. That is summed over the 3 transitions within about 0.03 eV of the lowest.", "Up to 17 eV, the mean ε₂, smoothed by 0.1 eV, has peaks of 2.4 at 13.6 eV, 3.7 at 15.4 eV and 3.9 at 16.9 eV.", "Spin–orbit coupling, which is left out, narrows the band gap by 0.06 eV, and may move the onsets by as much."]}, "run_times": {"this_property": ["HSE06 single point with band energies (1 atom, 5×5×5 k-mesh, bands at 2 k-points): 4 s on 16 vCPUs (AMD EPYC).", "r²SCAN+rVV10 single point with independent-particle optics (1 atom, 8×8×8 k-mesh, 14 bands, k·p interpolation between the k-points): 8 s on 4 vCPUs (AMD EPYC).", "r²SCAN+rVV10 single point with independent-particle optics (1 atom, 8×8×8 k-mesh, 1 k-point for the optics, 7 empty bands): 3 s on 4 vCPUs (AMD EPYC).", "Together these used 1.8 vCPU-minutes."]}}